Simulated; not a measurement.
{"formula": "Co8Au", "space_group": "I4/mmm", "property": "magnetocrystalline anisotropy and orbital moments", "method": {"name": "r²SCAN with spin–orbit coupling, in the projected form, by second variation, summed by tetrahedra, without the spins' canting", "program": "dft", "known_error": "On 20 ferromagnetic metals in our tests, given their measured structures and orders, it had the measured easy direction for 16 and the anisotropy constant within a factor of two for 10, but another order can reverse its sign. r²SCAN has no unique form for spins that can tilt. On 60 random magnets with small cells, in the DFT code but with smearing, older PAW data and coarser k-meshes, the spin–orbit part in its multicollinear form, which we trust less, differed from the projected form's by a median of 21%, and had the other sign for 6."}, "notes": ["The anisotropy field is 2K/M, the magnetic hardness is √(K/μ₀M²), and the bound on the energy product is for a coercivity as large as that field.", "With so heavy an element, second variation can be a third off a self-consistent result.", "The anisotropy is for 0 K, and includes the dipolar energy. We haven't tested the orbital moments against measurements.", "An element's sites are numbered as they come in the structure.", "The remaining notes are on the crystal's structure and ground state.", "r²SCAN puts the magnetic metals Cr, Fe and Co too low in energy beside many of their compounds, so one that has been made can seem unstable, most of all where that element is among its competing phases.", "r²SCAN can give a metal moments that are too large, or that the real one lacks, and can choose the wrong order."], "structure": {"cell": {"a": 7.639, "c": 3.572}, "sites": [["Co", "8h", 0.3229, 0.3229, 0], ["Co", "8i", 0.3415, 0, 0], ["Au", "2a", 0, 0, 0]], "relaxed_in": "r²SCAN", "starting_structure": "a calculated one from the Alexandria database"}, "values": {"anisotropy_constant_MJ_per_m3": 1.13, "anisotropy_energy_meV_per_magnetic_atom": 0.092, "easy_axis": "c", "direction_is_clear_of_the_k_point_error": true, "anisotropy_field_T": 1.7, "magnetic_hardness_parameter": 0.71, "bound_on_the_energy_product_kJ_per_m3": 552, "spin_magnetisation_T": 1.67, "orbital_moments_μB": {"spins along c": {"Co1": 0.08, "Co2": 0.071, "Au": 0.04}, "spins along a": {"Co1": 0.074, "Co2": 0.079, "Au": 0.039}}}, "ground_state": {"method": "r²SCAN", "program": "dft", "energy_above_hull_meV_per_atom": 91, "magnetic_order": "ferromagnetic"}, "notes_on_the_results": {"notes": ["Spin–orbit coupling is added to the collinear state by second variation. In r²SCAN the spin moments within atomic spheres are Co1 1.98, Co2 1.97, Au 0.08 μB.", "The easy axis is c. Spins at right angles to it, along a, cost 0.092 meV per magnetic atom more, so K = 1.13 MJ/m³, to within about 0.08 from the k-points and how they are summed.", "In meV per magnetic atom, the energy along a less that along c is made of +0.082 from spin–orbit coupling in second variation with smearing, +0.006 from removing the smearing and +0.003 from the dipolar fields between the atoms (without a sample's shape). Half the change in each element's spin–orbit energy is Co −0.003, Au +0.083. That splits what two elements cause together equally between them, and would add up to the first part if second order were exact.", "Orbital moments are means over a site's atoms, projected on orthogonalised (Löwdin) atomic orbitals, in second variation, and positive where parallel to the atom's spin.", "The dipolar part is summed over the spin density of the run without spin–orbit coupling. It leaves out each atom's field on itself, taking an atom to be all the points that lie nearest to it.", "In its projected form, r²SCAN sees the spin density only along the direction that is being tested, so a tilt of the spins away from that direction has no exchange field. Symmetry lets the spins cant when they lie along some of these directions. The projected form leaves out the energy of that canting, which can exceed the whole anisotropy, and reverse its sign.", "The finest k-mesh has 10,125 points. The directions' energies are summed on it by tetrahedra, which have no smearing but converge more slowly with the k-mesh. The density, the spin and orbital moments and the elements' shares have a Gaussian smearing of 0.1 eV. The PAW data and the cutoff, of 561 eV, are the defaults of the DFT code."]}, "run_times": {"this_property": ["r²SCAN single point (9 atoms, 375 k-points, spin-polarised): 25 s on 4 vCPUs (Intel Xeon).", "NumPy and SciPy, dipolar sum over the spin density: 5 s on 4 vCPUs (Intel Xeon).", "r²SCAN single point with force-theorem magnetic anisotropy, continued from the converged state, 2 runs (9 atoms, 375 k-points, spin-polarised): 3.3 min (3,000-point k-mesh for the non-self-consistent bands) and 7.7 min (10,125-point k-mesh for the non-self-consistent bands) on 4 vCPUs (Intel Xeon).", "Together these used 46 vCPU-minutes."]}}